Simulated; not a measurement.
{"formula": "Fe6CoIr", "space_group": "P4/mmm", "property": "magnetocrystalline anisotropy and orbital moments", "method": {"name": "r²SCAN with spin–orbit coupling, in the projected form, by second variation, summed by tetrahedra, without the spins' canting", "program": "dft", "known_error": "On 20 ferromagnetic metals in our tests, given their measured structures and orders, it had the measured easy direction for 16 and the anisotropy constant within a factor of two for 10, but another order can reverse its sign. r²SCAN has no unique form for spins that can tilt. On 60 random magnets with small cells, in the DFT code but with smearing, older PAW data and coarser k-meshes, the spin–orbit part in its multicollinear form, which we trust less, differed from the projected form's by a median of 21%, and had the other sign for 6."}, "notes": ["With so heavy an element, second variation can be a third off a self-consistent result.", "The anisotropy is for 0 K, and includes the dipolar energy. We haven't tested the orbital moments against measurements.", "An element's sites are numbered as they come in the structure.", "The remaining notes are on the crystal's structure and ground state.", "r²SCAN puts the magnetic metals Cr, Fe and Co too low in energy beside many of their compounds, so one that has been made can seem unstable, most of all where that element is among its competing phases.", "The magnetic orders were compared without spin–orbit coupling, which is strong on Ir, and can change which is lowest.", "r²SCAN can give a metal moments that are too large, or that the real one lacks, and can choose the wrong order."], "structure": {"cell": {"a": 4.09, "c": 5.782}, "sites": [["Fe", "1a", 0, 0, 0], ["Fe", "1d", 0.5, 0.5, 0.5], ["Fe", "4i", 0, 0.5, 0.259], ["Co", "1b", 0, 0, 0.5], ["Ir", "1c", 0.5, 0.5, 0]], "relaxed_in": "r²SCAN", "starting_structure": "a calculated one from the Open Quantum Materials Database"}, "values": {"anisotropy_constant_MJ_per_m3": -2.99, "anisotropy_energy_meV_per_magnetic_atom": -0.26, "easy_plane_at_right_angles_to": "c", "direction_is_clear_of_the_k_point_error": true, "field_that_turns_it_out_of_the_plane_T": 3.2, "spin_magnetisation_T": 2.31, "orbital_moments_μB": {"spins along c": {"Fe1": 0.077, "Fe2": 0.055, "Fe3": 0.076, "Co": 0.076, "Ir": 0.087}, "spins along a": {"Fe1": 0.069, "Fe2": 0.065, "Fe3": 0.077, "Co": 0.077, "Ir": 0.07}}}, "ground_state": {"method": "r²SCAN", "program": "dft", "energy_above_hull_meV_per_atom": 10, "magnetic_order": "ferromagnetic"}, "notes_on_the_results": {"notes": ["Spin–orbit coupling is added to the collinear state by second variation. In r²SCAN the spin moments within atomic spheres are Fe1 2.83, Fe2 2.65, Fe3 2.98, Co 1.99, Ir 0.79 μB. The magnetic atoms are taken to be those of Fe1, Fe2, Fe3 and Co.", "The spins lie in the plane at right angles to c. Along c they cost 0.258 meV per magnetic atom more, so K = −2.99 MJ/m³, to within about 0.09 from the k-points and how they are summed.", "In meV per magnetic atom, the energy along a less that along c is made of −0.260 from spin–orbit coupling in second variation with smearing, +0.003 from removing the smearing and −0.001 from the dipolar fields between the atoms (without a sample's shape). Half the change in each element's spin–orbit energy is Fe +0.039, Co +0.008, Ir −0.323. That splits what two elements cause together equally between them, and would add up to the first part if second order were exact.", "Orbital moments are means over a site's atoms, projected on orthogonalised (Löwdin) atomic orbitals, in second variation, and positive where parallel to the atom's spin.", "As a magnet it has no easy axis, and so no magnetic hardness.", "The dipolar part is summed over the spin density of the run without spin–orbit coupling. It leaves out each atom's field on itself, taking an atom to be all the points that lie nearest to it.", "In its projected form, r²SCAN sees the spin density only along the direction that is being tested, so a tilt of the spins away from that direction has no exchange field. Symmetry lets the spins cant when they lie along some of these directions. The projected form leaves out the energy of that canting, which can exceed the whole anisotropy, and reverse its sign.", "The finest k-mesh has 15,309 points. The directions' energies are summed on it by tetrahedra, which have no smearing but converge more slowly with the k-mesh. The density, the spin and orbital moments and the elements' shares have a Gaussian smearing of 0.1 eV. The PAW data and the cutoff, of 627 eV, are the defaults of the DFT code."]}, "run_times": {"this_property": ["r²SCAN single point (8 atoms, 567 k-points, spin-polarised): 26 s on 4 vCPUs (Intel Xeon).", "NumPy and SciPy, dipolar sum over the spin density: 6 s on 4 vCPUs (Intel Xeon).", "r²SCAN single point with force-theorem magnetic anisotropy, continued from the converged state, 2 runs (8 atoms, 567 k-points, spin-polarised): 5.6 min (4,536-point k-mesh for the non-self-consistent bands) and 8.3 min (15,309-point k-mesh for the non-self-consistent bands) on 4 vCPUs (Intel Xeon).", "Together these used 58 vCPU-minutes."]}}